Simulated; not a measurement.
{"formula": "Ba2HoNbO6", "space_group": "Fm-3m", "property": "lattice thermal conductivity", "of": {"temperature_K": 300}, "method": {"name": "harmonic phonons by finite displacements in r²SCAN", "program": "Our DFT code for the forces and phonopy 4.13 for the interpolation, with our own scripts for the force constants and sums", "known_error": "In our tests of r²SCAN, 11 of 136 crystals with a measured structure had an imaginary mode, and in 7 crystals whose lowest mode was at 20i to 73i cm⁻¹, VASP's lay within 9 cm⁻¹ of it."}, "notes": ["Our tests of these vibrations against measurement had no crystal with a partly filled 4f shell in the core.", "The remaining notes are on the crystal's structure and ground state.", "Ho is calculated as trivalent, with its 4f electrons held in the core, so their moment and levels are left out. Its PAW file is pslibrary's, regenerated with an added f projector that was set by agreement with VASP.", "The gap in r²SCAN is usually too narrow, but the 4f levels that are left out, above all Pr's and Tb's, can really lie inside a wide gap, and make the real one narrower still."], "caution": "Some of these results are doubtful; see the notes after them.", "values": {"conductivity_W_per_m_K": null}, "structure": {"cell": {"a": 8.439}, "sites": [["Ba", "8c", 0.25, 0.25, 0.25], ["Ho", "4a", 0, 0, 0], ["Nb", "4b", 0.5, 0.5, 0.5], ["O", "24e", 0.2635, 0, 0]], "relaxed_in": "r²SCAN", "starting_structure": "a calculated one from the Materials Project"}, "ground_state": {"method": "r²SCAN", "program": "our DFT code", "energy_above_hull_meV_per_atom": 0, "magnetic_order_without_4f_moments": "none"}, "notes_on_the_results": {"notes": ["No conductivity was calculated, since the Boltzmann equation needs every phonon to be real.", "There are imaginary modes at 2 of the 8 wavevectors that were calculated. The lowest calculated mode is 69i cm⁻¹ at Γ. It has 100% of its kinetic energy on O. O moves furthest. So the crystal would distort at 0 K, unless zero-point motion prevents it. Heat can make such a structure stable, which harmonic phonons can't show."]}, "run_times": {"this_property": ["Our DFT code, r²SCAN single point, 13 runs: from 7 s (10 atoms, 4×4×4 k-mesh) to 25 s (20 atoms, 32 k-points) on 4 vCPUs (AMD EPYC), summing to 4.3 min.", "Our DFT code, r²SCAN single point, 25 runs (40 atoms, 16 k-points): 9 to 21 s each on 16 vCPUs (AMD EPYC), summing to 6.7 min.", "Our DFT code, r²SCAN DFPT permittivity and Born charges with their ground state (10 atoms, 4×4×4 k-mesh, 4×4×4 k-mesh for the field's response in a reduced basis, 8×8×8 k-mesh for the sum of the electric susceptibility): 74 s on 4 vCPUs (AMD EPYC).", "phonopy, phonon spectrum and thermal properties from given force constants (10 atoms): 2 s on 4 vCPUs (AMD EPYC).", "phonopy, phonon density of states from given force constants (10 atoms): 3 s on 4 vCPUs (AMD EPYC).", "Together these used 2.2 vCPU-hours."]}}